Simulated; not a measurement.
{"step": "AlH2(acac)* → AlH(acac)* + H*", "abbreviations": {"acac": "acetylacetonate, C5H7O2"}, "face": "IrAl(110)", "about": "Part of a network of reactions for the thermal atomic layer deposition of IrAl on itself. The slab was cut from the crystal at rev-vdW-DF2's lattice (a = 3.006 Å), and is 6.5 Å thick, with its lowest 50% of atoms held and Al and Ir outermost. In rev-vdW-DF2 it had the lowest surface energy, by only 1 to 3%, of 8 endings of 5 low-index faces that aren't polar, each in its smallest cell, at chemical potentials midway between those of the film's equilibria with its two neighbouring solids. In rev-vdW-DF2's tests of this slab with Cl, CO and an adatom, a finer k-mesh than the energies' moved an energy of adsorption by up to 0.04 eV (2.2%), a wider cell (where the site was the same) by 0.02 eV (1.0%), and more held layers by 0.08 eV (4.1%), where the percentages are of those energies' mean size.", "method": "Plane-wave PAW DFT in our DFT code. rev-vdW-DF2 made the structures and vibrations, from starts that learned potentials proposed, and r²SCAN+rVV10, optB88-vdW and RPBE are single points on those structures. optB88-vdW is close kin to rev-vdW-DF2, so their agreement shows little, and RPBE has no dispersion, so it binds large fragments too weakly. A star marks what is adsorbed. Each fragment is alone in its cell on a clean face, where a film that grows is crowded and rough. Energies are electronic, with no zero-point energy unless they say so. The slab is Al32Ir32, with its lowest 32 atoms held, in a cell of 1.02 nm² by 27.5 Å, with a dipole correction. Its k-mesh is 2×2 shifted for structures and 3×3 for energies, which are extrapolated from a Gaussian smearing of 0.2 eV. Each energy had a search for lower electronic states. rev-vdW-DF2's also tested for a magnet, and the other methods have spin only where it found one. Wavenumbers are with the slab held still, so by the reduced mass the stretch of a bond to one of its atoms is too low, by up to about half where that atom is much the lighter. Reactants and products are each at their lowest found, and apart, from runs that aren't among those timed here. Free molecules and solids were relaxed in rev-vdW-DF2 too, in cells and meshes of their own, and each method has one cutoff for them and the slab. Atoms count as bonded within 1.22 times the sum of their covalent radii plus 0.1 Å, and hollows of different stacking aren't told apart.", "search": "The learned potential PET-MAD began 18 scans and 40 guesses with the bonds half made, and refined the lowest, which it also tried at 24 other places. Another learned potential climbed from 32 copies of the lowest tops. DFT tried 3 of the lowest paths, and a lower one may exist. Moves between sites and conformers are taken to be faster than the step. One calculator jumped between all these structures, which is the likely cause of any warning on its trajectory's energy.", "known_errors": ["Against 15 barriers of small molecules on Ru, Rh, Ir and NiAl, derived from measurements (three are those of functionals that match molecular beams, one of them RPBE), the mean absolute error was 0.41 eV (46% of the mean size) in rev-vdW-DF2, 0.50 (55%) in r²SCAN+rVV10, 0.35 (39%) in optB88-vdW and 0.16 (18%) in RPBE. On average rev-vdW-DF2 put the 7 from the gas 0.56 eV (77%) too low, the 5 splittings on the surface 0.29 eV (31%) too low and the 3 recombinations 0.28 eV (22%) too high. In rev-vdW-DF2, 29 differences between them of over 0.2 eV (0.87 on average) were 58% off, and 86% had the right sign. So rev-vdW-DF2 missed our pass mark (0.2 eV and 25%, with differences under 50% off and 85% right in sign). RPBE met it. Trends between faces are barely tested. No measured case had a halogen, a precursor or a large ligand, or was on Mo or a silicide.", "In all 26 whole reactions that were checked against tabulated enthalpies (of metal halides, carbonyls and RuO₄), all four methods put the way from the gaseous precursor to the film too far uphill, by a mean 1.6 to 1.9 eV a molecule (47% to 57% of the mean size). Their spread doesn't show this error, and how it's shared among the steps is unknown.", "A random 162 steps were searched again on PET-MAD alone, about three times as hard and from another seed. In rev-vdW-DF2 its top was over 0.1 eV lower (about 14% of a typical barrier) in 24, and that much higher in 11. Only 10 of the lower ones were converged saddles that lead to the products, and those were at most 0.5 eV lower.", "As a test of the program alone, VASP made r²SCAN+rVV10 single points on the same structures for 1099 steps of smaller fragments without spin. Its barriers differed from our DFT code's by a mean 0.004 eV (0.6% of their mean size), and by at most 0.03."], "outcome": "The top is a saddle that was converged on DFT's forces, with a negative curvature along its mode. DFT relaxations from its two sides gave the structures before and after it. Those could stop at 0.05 eV/Å, so either may be a shelf and no true minimum.", "top_above_the_reactants_eV": {"rev-vdW-DF2": 0.16, "r²SCAN+rVV10": 0.18, "optB88-vdW": 0.18, "RPBE": 0.18, "range": "0.02 eV, 11% of their mean size (0.02 eV without RPBE)"}, "top_above_the_free_molecule_eV": {"rev-vdW-DF2": -3.52, "r²SCAN+rVV10": -4.13, "optB88-vdW": -3.35, "RPBE": -2.62, "range": "1.51 eV, 44% of their mean size (0.78 eV without RPBE)", "signs": "agree"}, "reaction_energy_eV": {"rev-vdW-DF2": -0.17, "r²SCAN+rVV10": -0.13, "optB88-vdW": -0.17, "RPBE": -0.17, "range": "0.04 eV, 25% of their mean size (0.04 eV without RPBE)", "signs": "agree"}, "rates": {"about": "By transition-state theory, at kT/h over the highest in free energy of the top and the two sides, with no tunnelling, diffusion or count of equivalent paths. Where two fragments meet, a constant is per site, and is to be multiplied by both coverages. The adsorbate's atoms vibrate harmonically on a rigid slab, with imaginary modes and those under 50 cm⁻¹ raised to that, which understates the entropy of what is loosely bound.", "°C": [200, 300, 400], "forward": {"rev-vdW-DF2_zero_point_change_to_the_top_eV": -0.06, "rev-vdW-DF2_prefactor_over_the_top_at_300_°C_per_s": "7.9e+12", "log10_rate_constant_per_s": {"rev-vdW-DF2": [11.7, 12.0, 12.2], "r²SCAN+rVV10": [11.5, 11.8, 12.0], "optB88-vdW": [11.5, 11.8, 12.0], "RPBE": [11.5, 11.8, 12.0], "range": [0.2, 0.2, 0.2], "range_without_RPBE": [0.2, 0.2, 0.2]}}, "backward": {"rev-vdW-DF2_zero_point_change_to_the_top_eV": -0.04, "rev-vdW-DF2_prefactor_over_the_top_at_300_°C_per_s": "3.3e+12", "log10_rate_constant_per_s": {"rev-vdW-DF2": [9.4, 10.0, 10.4], "r²SCAN+rVV10": [9.6, 10.1, 10.5], "optB88-vdW": [9.1, 9.7, 10.2], "RPBE": [9.1, 9.7, 10.1], "range": [0.5, 0.4, 0.4], "range_without_RPBE": [0.5, 0.4, 0.3]}}, "from_the_gas": {"about": "Of an ideal gas that is trapped at every collision, and then either leaves or takes this step, on 15 sites a nm².", "collisions_per_site_and_s_at_10_Pa": [7100.0, 6500.0, 6000.0], "log10_chance_per_collision": {"rev-vdW-DF2": [0.0, 0.0, 0.0], "r²SCAN+rVV10": [0.0, 0.0, 0.0], "optB88-vdW": [0.0, 0.0, 0.0], "RPBE": [0.0, 0.0, 0.0], "range": [0.0, 0.0, 0.0], "range_without_RPBE": [0.0, 0.0, 0.0]}}}, "in_rev-vdW-DF2": {"apart": {"AlH2(acac)*": "Al to 2 Al and 2 Ir; H to 1 Ir (×2)", "AlH(acac)*": "Al to 2 Al and 2 Ir; H to 1 Ir", "H*": "H to 1 Ir"}, "along_the_path": {"before": {"eV_against_the_top_on_the_structures_mesh": -0.17, "parting_Al1–H17_Å": 1.99, "bonded": "Al to 2 Al and 2 Ir; H to 1 Ir (×2)"}, "top": {"eV_against_the_top_on_the_structures_mesh": 0.0, "parting_Al1–H17_Å": 2.8, "bonded": "Al to 2 Al and 2 Ir; H to 1 Ir (×2)"}, "after": {"eV_against_the_top_on_the_structures_mesh": -0.03, "parting_Al1–H17_Å": 3.08, "bonded": "Al to 2 Al and 2 Ir; H to 1 Ir; H to 2 Ir"}}, "at_the_top": {"bonds_to_the_slab_Å": {"Al1–Ir(s)": [2.41, 2.53], "Al1–Al(s)": [2.95, 2.96], "H16–Ir(s)": [1.64], "H17–Ir(s)": [1.7]}, "own_bonds_Å": {"C2–C6": 1.49, "Al1–O7": 1.82, "C6–O7": 1.3, "C6–C8": 1.4, "C8–C10": 1.41, "C10–C11": 1.49, "Al1–O15": 1.83, "C10–O15": 1.3}, "bader_charge_e": 0.93, "bader_charges_e": {"Al1": 2.25, "C2": 0.02, "C6": 0.72, "O7": -1.3, "C8": -0.05, "C10": 0.73, "C11": 0.01, "O15": -1.31}, "work_function_eV": {"clean": 5.22, "with_it": 3.44}, "d_band_centre_of_the_bonded_atoms_when_clean_eV": -1.69, "largest_move_of_a_slab_atom_Å": 0.19, "wavenumbers_cm-1": "417i 15 26 39 96 103 108 131 160 166 173 257 276 293 356 377 396 412 538 548 618 642 669 699 786 934 937 1002 1008 1014 1017 1171 1284 1340 1346 1360 1407 1414 1426 1429 1513 1522 1625 1958 2918 2942 2994 3007 3059 3060 3118", "structure_Å": "Al1 0.00 0.00 1.87; C2 2.70 0.37 4.86; H3 2.80 1.04 5.72; H4 2.84 -0.68 5.18; H5 3.51 0.58 4.14; C6 1.40 0.52 4.15; O7 1.17 -0.36 3.22; C8 0.50 1.55 4.48; H9 0.78 2.25 5.27; C10 -0.76 1.69 3.88; C11 -1.72 2.76 4.29; H12 -1.40 3.29 5.19; H13 -1.81 3.47 3.45; H14 -2.72 2.33 4.44; O15 -1.17 0.92 2.93; H16 0.98 1.80 1.50; H17 -1.80 -1.99 1.06; Al(s) -1.76 1.34 -0.11; Al(s) 1.85 -1.21 -0.09; Ir(s) -0.81 -1.19 -0.07; Ir(s) 0.95 1.32 -0.07"}}, "notes": ["No barrier was sought between the gas and its adsorbed state."], "doubts": ["Some of these results are doubtful; see the notes after them."], "notes_on_the_results": {"doubts": ["AlH(acac)* is 0.52 eV higher in rev-vdW-DF2 in the lowest pose found with no bond past the usual limit."]}, "run_times": ["a search for a fragment's poses with the learned potential PET-MAD (81 atoms): 694 s on 16 vCPUs (AMD EPYC).", "a search for a step's saddles with the learned potential PET-MAD (81 atoms): 636 s on 16 vCPUs (AMD EPYC).", "rev-vdW-DF2 search for a saddle and its ends in our DFT code, with the learned potential PET-MAD choosing the steps, 6 runs (81 atoms): 204 to 1,047 s each on 16 vCPUs (AMD EPYC, Intel Xeon).", "rev-vdW-DF2 relaxation of a slab in our DFT code (64 atoms): 18 s on 16 vCPUs (AMD EPYC).", "rev-vdW-DF2 single point on a slab in our DFT code, with a search for lower electronic states, 3 runs (64 to 81 atoms): 29 to 277 s each on 16 vCPUs (AMD EPYC).", "r²SCAN+rVV10 single point on a slab in our DFT code, with a search for lower electronic states, 2 runs (64 to 81 atoms): 106 to 118 s each on 16 vCPUs (AMD EPYC).", "optB88-vdW single point on a slab in our DFT code, with a search for lower electronic states, 2 runs (64 to 81 atoms): 44 to 46 s each on 16 vCPUs (AMD EPYC).", "RPBE single point on a slab in our DFT code, with a search for lower electronic states, 2 runs (64 to 81 atoms): 33 to 41 s each on 16 vCPUs (AMD EPYC).", "searches for saddles and their ends with a learned potential, and not DFT (81 atoms): 8 s on one shared H100.", "rev-vdW-DF2 force constants of an adsorbate by finite differences in our DFT code, 3 runs (81 atoms): 476 to 544 s each on 16 vCPUs (AMD EPYC)."]}